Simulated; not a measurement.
{"formula": "Cs6Au2H3Cl", "space_group": "C2/m", "property": "relaxed structure and formation energy", "method": {"name": "r²SCAN+rVV10", "program": "our DFT code"}, "notes": ["A learned potential took the relaxation's first steps, and DFT finished it. No distortion of lower symmetry was looked for, except any that an order of spins or orbitals brings, so the crystal may be unstable against one.", "The values with spin–orbit coupling rest on a further run, with no atom moved. All the others leave it out. In our tests on six compounds, our DFT code and VASP differed by 0.01 eV per atom on average in the coupling's effect on the formation energy.", "The hull is built from a list of measured and predicted phases of these elements, in the same method. Most of those were relaxed by a learned potential and then loosely by DFT, which in a few left the potential's cell as it was.", "In our tests the cohesive energies of 22 transition metals missed by 0.4 eV per atom on average, and a compound carries its elements' errors in proportion.", "The formation energy leaves out zero-point energy, which matters with so much hydrogen.", "A label such as Cs1 counts that element's sites, in the structure's order.", "The formation energy is relative to bcc Cs, fcc Au, H₂ molecules and Cl₂ molecules.", "Our list of phases has no other structure of this formula, so none was compared.", "In our tests on compounds of Rh, Ir, Pd, Pt or Au with oxygen or a halogen, the gap in r²SCAN+rVV10 was typically 30 to 50% narrower than HSE06's, which may itself be too wide."], "caution": "Some of these results are doubtful; see the notes after them.", "values": {"formation_energy_eV_per_atom": -0.621, "energy_above_hull_meV_per_atom": 26, "cohesive_energy_eV_per_atom": 2.34, "band_gap_eV": 1.51, "gap_is_direct": false, "least_direct_gap_eV": 1.68, "density_g_per_cm3": 4.86, "volume_Å3_per_atom": 35.05, "magnetic_order": "none", "formation_energy_with_spin_orbit_eV_per_atom": -0.607, "band_gap_with_spin_orbit_eV": 1.51, "least_direct_gap_with_spin_orbit_eV": 1.69, "dimensions_of_bonding": 3, "is_polar": false, "nearest_neighbours_Å": {"Au–Au": 2.93, "Cs–H": 2.96, "Cs–Cl": 3.41}, "neighbours": {"Cs1": "3 H (1 at 2.96 and 2 at 3.09 Å) and 3 Au (1 at 3.53 and 2 at 3.60 Å)", "Cs2": "3 H (2 at 3.17 and 1 at 3.37 Å), 1 Cl at 3.41 Å and 3 Au (1 at 3.62 and 2 at 3.66 Å) [CsH₃Cl, all to one side, with angles of 78, 87, 98 and 156°]", "Cs3": "3 H (2 at 3.24 and 1 at 3.32 Å), 2 Cl at 3.42 Å and 1 Au at 3.77 Å", "Au": "2 Au at 2.93 Å (110° apart) and 7 Cs at 3.53 to 3.77 Å", "H1": "6 Cs (2 at 2.96 and 4 at 3.24 Å) [HCs₆ octahedron, angles 84 to 96°]", "H2": "6 Cs at 3.09 to 3.37 Å [HCs₆ octahedron, angles 77 to 102°]", "Cl": "6 Cs (2 at 3.41 and 4 at 3.42 Å) [ClCs₆ octahedron]"}, "lowest_mixture_of_other_formulas": [{"formula": "CsH", "space_group": "Pm-3m", "share_of_atoms": 0.5, "formation_energy_eV_per_atom": -0.3, "structure_is_from": "the Materials Project"}, {"formula": "CsAu", "space_group": "Cmcm", "share_of_atoms": 0.333, "formation_energy_eV_per_atom": -0.321, "structure_is_from": "Alexandria"}, {"formula": "CsCl", "space_group": "Pm-3m", "share_of_atoms": 0.167, "formation_energy_eV_per_atom": -2.341, "structure_is_from": "the Materials Project"}], "energy_above_that_mixture_meV_per_atom": 26}, "structure": {"cell": {"a": 20.664, "b": 4.806, "c": 9.163, "beta": 112.44}, "sites": [["Cs", "4i", 0.1535, 0, 0.1781], ["Cs", "4i", 0.1785, 0, 0.6336], ["Cs", "4i", 0.5094, 0, 0.7724], ["Au", "4i", 0.2934, 0, 0.0466], ["H", "2a", 0, 0, 0], ["H", "4i", 0.336, 0, 0.6028], ["Cl", "2c", 0, 0, 0.5]], "relaxed_in": "r²SCAN+rVV10", "before_relaxation": {"source": "a calculated one from the Alexandria database", "space_group": "C2/m", "cell": {"a": 21.276, "b": 4.805, "c": 9.794, "beta": 104.39}, "sites": [["Cs", "4i", 0.1568, 0, 0.1081], ["Cs", "4i", 0.1706, 0, 0.5656], ["Cs", "4i", 0.495, 0, 0.7575], ["Au", "4i", 0.3304, 0, 0.1597], ["H", "2a", 0, 0, 0], ["H", "4i", 0.336, 0, 0.6608], ["Cl", "2c", 0, 0, 0.5]]}}, "notes_on_the_results": {"notes": ["The crystal's relaxation moved far from the starting structure.", "The CsH in the mixture lies 7 meV per atom below a measured form, which is in space group Fm-3m (COD 9008622).", "The CsAu in the mixture lies 4 meV per atom below a measured form, which is in space group Pm-3m (COD 1517937).", "No moments survive from a start with parallel spins.", "The band gap is indirect, from the zone-boundary point k = (1, 0, 0) to Γ. The least direct gap lies at Γ. Here k is in the reciprocal axes of the conventional cell."], "on_the_method": {"known_error": "On compounds with a large volume per atom in our tests, it missed measured formation enthalpies by 0.06 eV per atom and volumes by 1.7% on average. Its competing phases and elements may have used any of our builds. Put on one zero, their energies agreed within 0.13 meV per atom in nine of ten, but about one magnetic run in fifty ended in another state."}}, "run_times": {"relaxation_and_ground_state": ["The learned potential PET-MAD, first guess at the structure, which DFT may not use (12 atoms): 12 s on 4 vCPUs (Intel Xeon).", "Our DFT code, r²SCAN+rVV10 single point, 2 runs (12 atoms): 12 s (15 k-points) and 32 s (25 k-points, spin-polarised) on 4 vCPUs (Intel Xeon).", "Our DFT code, r²SCAN+rVV10 relaxation, 3 runs (12 atoms): from 10 s (96 k-points, 2 steps) to 25 s (25 k-points, 12 steps) on 16 vCPUs (Intel Xeon), summing to 46 s.", "Our DFT code, r²SCAN+rVV10 single point with band energies (12 atoms, 24 k-points, bands at 74 k-points): 19 s on 16 vCPUs (Intel Xeon).", "Our DFT code, r²SCAN+rVV10 single point with band energies (12 atoms, 24 k-points, bands at 21 k-points): 24 s on 4 vCPUs (Intel Xeon).", "Our DFT code, r²SCAN+rVV10+SOC single point with band energies (12 atoms, 15 k-points, bands at 12 k-points): 10 s on 16 vCPUs (Intel Xeon).", "Together these used 25 vCPU-minutes."]}}